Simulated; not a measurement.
{"formula": "Cu3V2O8", "space_group": "P-1", "property": "pair of antisites", "of": {"defect": "Cu and V on each other's sites", "charge": 0}, "method": {"name": "r²SCAN supercell, relaxed in a fixed cell", "program": "dft", "known_error": "It wasn't checked against measurement; in seven tests a larger cell changed it by up to 0.34 eV, and may change it by more where the two atoms aren't neighbours or leave their sites."}, "notes": ["Those differ slightly, which adds to the error of any difference between the runs, and can by itself fail a check.", "Two nearby atoms of unlike elements, from among Cu and V, were exchanged in an antiferromagnetic supercell of 104 atoms that repeats every 10.8 Å, and all atoms were relaxed in the fixed cell.", "Only the neutral defect was calculated, though in a crystal with a gap a charged one may cost less.", "An element's sites are numbered in the order in which the structure lists them.", "The remaining notes are on the crystal's structure and ground state.", "r²SCAN can choose the wrong magnetic order, or give one to a crystal that really has none."], "caution": "The crystal's structure or ground state is in some doubt; see the notes after the results.", "structure": {"cell": {"a": 5.079, "b": 5.415, "c": 6.501, "alpha": 69.46, "beta": 87.89, "gamma": 68.81}, "sites": [["Cu", "1a", 0, 0, 0], ["Cu", "2i", 0.2636, 0.1872, 0.329], ["V", "2i", 0.3668, 0.3421, 0.7853], ["O", "2i", 0.1374, 0.6698, 0.6518], ["O", "2i", 0.2282, 0.1975, 0.0325], ["O", "2i", 0.3106, 0.6444, 0.167], ["O", "2i", 0.3796, 0.1396, 0.6222]], "relaxed_in": "r²SCAN", "starting_structure": "a measured one from the Crystallography Open Database"}, "values": {"energy_to_exchange_two_nearby_atoms_eV": 2.7}, "ground_state": {"method": "r²SCAN", "program": "dft", "energy_above_hull_meV_per_atom": 7, "magnetic_order": "antiferromagnetic"}, "notes_on_the_results": {"notes": ["The cheapest pair is Cu2–V (3.20 Å), whose exchange takes 2.70 eV.", "The mean distance to the atoms that were nearest to each site goes from 1.93 to 1.88 Å with V on Cu2's site (4 O, which end at 1.62 to 1.97 Å) and from 1.72 to 1.88 Å with Cu on V's site (4 O, which end at 1.79 to 2.05 Å). The distances that shorten by 0.4 Å or more, to under 3.6 Å, are 1 O–V from 2.42 to 1.94 Å and 1 O–O from 3.74 to 3.18 Å.", "The exchanged atoms' moments: V −0.7 μB, against +0.0 on its own site; Cu +0.7 μB, against −0.7 on its own site. Each is counted in a sphere whose size follows the atom's shortest bond, so part of a change can come from that. It has a net moment of 2.00 μB. The crystal's gap in r²SCAN is 1.13 eV, and the swap leaves 1.0 electrons in it, about 0.6 eV above the valence band. Its empty levels lie down to about 0.3 eV under the conduction band, and further filled levels lie up to about 0.2 eV above the valence band.", "A learned potential (PET-OMat) gave DFT its first guesses, and found no other low minimum by pushing the atoms around this pair, leaving aside any in which it goes back. Also relaxed: Cu2–V (3.55 Å), 0.29 eV higher; Cu1–V (3.06 Å), 0.49 eV higher; Cu2–V (3.40 Å), 0.77 eV higher; Cu1–V (3.15 Å), 0.87 eV higher; Cu2–V (3.46 Å), 1.00 eV higher; Cu2–V (3.13 Å), 1.09 eV higher.", "The remaining notes are on the crystal's structure and ground state.", "Another structure of this formula, a measured one (COD 9015127) in space group P2_1/c, lies 5 meV per atom below the crystal.", "Without a U, the gap in r²SCAN of a compound with moments on an open d shell can be several times too narrow."]}, "run_times": {"this_property": ["The learned potential PET-OMat, relaxations of a supercell with an antisite pair (104 atoms, 7 defect positions): 5.4 min on 16 vCPUs (AMD EPYC).", "r²SCAN relaxation in a fixed cell, 10 runs (104 atoms, 8 k-points, spin-polarised): from 94 s (5 steps) to 15 min (27 steps) on 16 vCPUs (AMD EPYC), summing to 48 min.", "r²SCAN single point, 28 runs (spin-polarised): from 10 s (26 atoms, 72 k-points) to 2.7 min (104 atoms, 18 k-points) on 16 vCPUs, summing to 44 min.", "r²SCAN single point, 2 runs (104 atoms, 8 k-points, spin-polarised): 5.8 min each on 16 vCPUs (AMD EPYC).", "Together these used 29 vCPU-hours.", "Its runs, timed or not, include those on the perfect crystal."]}}